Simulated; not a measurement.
{"formula": "ZrPtZn2", "space_group": "F-43m", "property": "orbital make-up of the electronic states", "method": {"name": "r²SCAN, with Löwdin's projections of the states", "program": "our DFT code", "known_error": "In our tests on 61 crystals, our DFT code and VASP agreed within 0.05 eV on a centre and 1 point on a share nine times in ten, but another choice of orbitals often changes a share by 10 to 60% of itself, and typically moves a centre by 0.1 eV, or by 0.3 for an early metal's d and 0.7 for a metal's p."}, "notes": ["Our DFT code projects the states on free atoms' orbitals, made orthogonal by Löwdin's method, and our own script averages over energy, so counts and shares are approximate.", "A shell's centre is the mean energy of the middle 80% of its filled states, over all its element's atoms, and its marks are the means around their 10% and 90% points. Its count includes its share of the bonds, so a formally empty shell has one too.", "In our tests against measurement (in arXiv:1505.05245 and arXiv:2007.11150), r²SCAN put the d states of Zn and Cd 1.6 to 3.2 eV too high.", "Energies are from the Fermi level, and states are counted down to −12 eV, or −17 for Zr 4d and Zn 3d. A shell may have gaps between its marks, so its centre is a mean and needn't be a level. Weight in a distant band can pull a mark far out, and the centre too.", "Densities of states are of both spins, and are converged to about 5%, except beside narrow peaks and in dips. Those at the Fermi level are averaged over about 0.1 eV, so beside a steep edge they take in its tail.", "The rest of the states lies in shells that aren't named, such as most elements' outer s, or in no orbital, as between the atoms. Most metals' empty p shells aren't projected on, so their neighbours' counts and shares take in part of that weight.", "These states are calculated without spin–orbit coupling, which would split Pt 5d."], "values": {"filled_shells": {"Zr 4d": {"electrons_per_atom": 3.7, "centre_eV": -2.37, "lower_mark_eV": -6.0, "upper_mark_eV": -0.2}, "Pt 5d": {"electrons_per_atom": 9.0, "centre_eV": -3.6, "lower_mark_eV": -5.2, "upper_mark_eV": -2.2}, "Zn 3d": {"electrons_per_atom": 10.0, "centre_eV": -7.38, "lower_mark_eV": -7.8, "upper_mark_eV": -6.9}}, "states_at_the_fermi_level_per_eV_per_atom": 0.39, "mean_states_per_eV_per_atom_in_ranges_from_the_fermi_level": {"−1.5 to 0 eV": 0.56, "−0.3 to 0 eV": 0.6, "0 to 0.3 eV": 0.16, "0 to 1.5 eV": 0.22}, "shares_at_the_fermi_level_percent": {"Zr 4d": 65, "Pt 5d": 12, "Zn 3d": 2, "the rest": 21}, "states_at_the_fermi_level_per_eV_per_atom_of_its_element": {"Zr 4d": 1.02, "Pt 5d": 0.19, "Zn 3d": 0.013}}, "structure": {"cell": {"a": 6.369}, "sites": [["Zr", "4a", 0, 0, 0], ["Pt", "4c", 0.25, 0.25, 0.25], ["Zn", "4b", 0.5, 0.5, 0.5], ["Zn", "4d", 0.75, 0.75, 0.75]], "relaxed_in": "r²SCAN", "starting_structure": "a calculated one from the Open Quantum Materials Database"}, "ground_state": {"method": "r²SCAN", "program": "our DFT code", "energy_above_hull_meV_per_atom": 50, "magnetic_order": "none"}, "notes_on_the_results": {"notes": ["Within 1.5 eV of the Fermi level the density of states, per eV and atom and averaged over about 0.1 eV, is highest (0.63) at −0.85 eV. It stays above half of that from −1.78 to +0.03 eV, which reaches beyond those 1.5 eV. Within 1.5 eV of the Fermi level it is lowest (0.11) at +0.25 eV."]}, "run_times": {"this_property": ["Our DFT code, r²SCAN single point with density of states (4 atoms, 10×10×10 k-mesh, 18×18×18 k-mesh for the density of states): 20 s on 4 vCPUs (AMD EPYC)."]}}